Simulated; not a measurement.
{"formula": "Rh6IrPd", "space_group": "P4/mmm", "property": "optical response and colour of a metal", "method": {"name": "r²SCAN", "program": "dft", "known_error": "In our tests on 21 metals, its reflectance near 633 nm missed the measured one by 4 percentage points in the median, but by 19 to 28 in copper, TiN and AuAl₂, and in an earlier test by 38 in VN."}, "notes": ["The spectrum is that of independent particles, without local fields or spin–orbit coupling. The free electrons' damping isn't calculated, but taken as 0.1 eV. The transitions between bands are smeared by 0.1 eV, and their lifetimes, which would smooth peaks and dips, are left out.", "A reflectance is a flat surface's at normal incidence, and the colour is that of its mirror reflection in daylight. They and ε are means over polarisations. The film is free-standing and has that mean ε, and the sunlight is AM1.5G. The sphere is far smaller than the wavelength, and a value for a range is a mean over photon energy. The dip is the lowest clear local minimum from 390 to 750 nm, and its place is only rough.", "The lowest plasmon is taken as the first energy at which ε₁ rises through zero with an ε₂ under 2, or under 5 if that zero is sharp. The strongest peak of energy loss can lie far higher. Over 8 eV ε₁ often grazes zero, so the plasmon can be many eV wide, and another zero could have counted. Its energy hasn't been tested against measurement."], "values": {"unscreened_plasma_energy_of_free_electrons_eV": 7.14, "least_unscreened_plasma_energy_over_polarisations_eV": 6.29, "polarisation_of_plasmon_and_onset": "across c", "lowest_plasmon_eV": 8.95, "interband_onset_eV": null, "reflectance_percent": {"450 nm": 77, "550 nm": 81, "633 nm": 82, "650 nm": 82}, "permittivity_at_633_nm": {"ε1": -37, "ε2": 31}, "dip_in_reflectance": {"wavelength_nm": 400, "reflectance_percent": 74}, "interband_ε2": {"0.5 eV": 264, "0.75 eV": 125, "1 eV": 76, "1.25 eV": 56, "1.5 eV": 45, "2 eV": 29, "3 eV": 16, "5 eV": 4.1}, "plasmonic_quality_−ε1/ε2_at_633_nm": 1.2, "colour_CIELAB": {"L*": 92, "a*": 0, "b*": 3, "C*": 3}, "sunlight_absorbed_by_an_opaque_piece_percent": 16, "daylight_through_a_10_nm_film_percent": 10, "width_of_hyperbolic_range_eV": 0.0, "absorption_of_a_small_sphere_in_water_um2_per_um3": {"400 to 700 nm": 6.5, "700 to 1350 nm": 1.4}, "mean_interband_ε2_from_800_to_2500_nm": 98}, "structure": {"cell": {"a": 3.816, "c": 7.644}, "sites": [["Rh", "1a", 0, 0, 0], ["Rh", "1b", 0, 0, 0.5], ["Rh", "4i", 0, 0.5, 0.2449], ["Ir", "1c", 0.5, 0.5, 0], ["Pd", "1d", 0.5, 0.5, 0.5]], "relaxed_in": "r²SCAN", "starting_structure": "a calculated one from the Alexandria database"}, "ground_state": {"method": "r²SCAN", "program": "dft", "energy_above_hull_meV_per_atom": 31, "magnetic_order": "none"}, "notes_on_the_results": {"notes": ["The free electrons' plasma energy is 7.14 eV (7.5 across c and 6.3 along c). The plasmon is given for light polarised across c, where the crystal conducts best. With the transitions between bands, the lowest plasmon lies at 8.95 eV, where that polarisation's ε₁ rises through zero and ε₂, with the free electrons' part, is 1.4.", "For light polarised across c, the ε₂ of the transitions between bands is already over 1 at 0.3 eV, the lowest energy that is looked at, so no onset is given. A clear window, in which it stays under 1 just above the plasmon, is looked for only where the plasmon lies under 5 eV.", "The absorption of a small sphere of it in water has no strong, clear peak between 0.5 and 5 eV, but rises to 89 μm² per μm³ by 5 eV. The sphere's plasmon needs ε₁ near −3.5 and a small ε₂."]}, "run_times": {"this_property": ["r²SCAN single point with independent-particle optics (8 atoms, 512 k-points, 147 bands, k·p interpolation between the k-points): 2.1 min on 4 vCPUs (AMD EPYC)."]}}